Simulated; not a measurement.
{"title": "A matched pair for the selective deposition of Ru: Ru(tmm)(CO)₃, with aniline as the inhibitor, on oxidised Co and on SiO₂", "precursor": "Ru(tmm)(CO)₃ [tricarbonyl(trimethylenemethane)ruthenium]", "inhibitor": "aniline", "co-reactant": "H₂ [hydrogen]", "series": ["Selective deposition: Ru(tmm)(CO)₃ [tricarbonyl(trimethylenemethane)ruthenium], after aniline, on two surfaces. The first is each member in turn, and the second is amorphous SiO₂ with 4.1 OH per nm²", "Selective deposition: Ru(tmm)(CO)₃ [tricarbonyl(trimethylenemethane)ruthenium], after each inhibitor, on two surfaces. The first is wurtzite CoO(0001) with 5.7 bridging OH per nm² (a model of cobalt's native oxide), and the second is amorphous SiO₂ with 4.1 OH per nm²"], "method": "Plane-wave PAW DFT, on periodic slabs. Learned potentials quenched any glass and proposed the poses and paths, and r²SCAN+rVV10 refined the lowest, so it gives the structures, bond lengths and charges. The other functionals' energies are single points on those structures, with hybrids only where the slab has a gap. A lower pose or path may exist, and only a few sorts of first reaction were searched. On a layer those were up to three sorts at what is left of the surface, and one attack on the inhibitor.", "known_errors": "Such calculations failed our test of whether they predict a measured selectivity. A kinetic rule, which we fixed beforehand, turned their energies into a call of growth on one surface, on the other, or with no selectivity. It was right for 22 of 50 published cases (44%), where always saying “no selectivity” is right for 25. Of the 25 selective cases it got 6 and had 3 backwards, and it called 9 of the other 25 selective. Where all the functionals agreed it was right for 19 of 38. On 24 further cases it got 11, as does that same guess. This tests the slabs, the energies and that rule together, and says nothing of any one energy's accuracy. The simpler comparisons of rates that are given here weren't tested themselves, and neither they nor the methods' agreement should be read as a forecast of whether or where a film grows. Each surface is one small, ideal patch, which is taken to stay as it is. A rate is that of the most reactive site that was found, however scarce, so a face with few such sites can seem as reactive as one with many. Steps, grain boundaries, dirt, later reactions, the precursor's decomposition in the gas and the growth of nuclei are left out, so a ratio of first steps' rates isn't a film's selectivity. This method's transition states missed our check against measurements: r²SCAN+rVV10 put 18 of 19, mostly of small molecules on silicon and metals, lower against the gas than experiments do, and was off by 0.38 eV on average (76% of their mean size, or 3.7 decades in a rate at 250 °C), and rev-vdW-DF2 by 0.30 eV (59%). A second check judged r²SCAN+rVV10's mean errors by pass marks that we fixed beforehand. Its measurements are mostly of small molecules, and its desorptions mostly of weakly bound ones, near 200 K. The 55 free-energy barriers to desorption from metals were 22% off, mostly too high, which passes, but is no better than guessing one value for all (rev-vdW-DF2 was 30% off, mostly too low, and misses). Without Au and Ag r²SCAN+rVV10's error is 32%, which would miss. The 31 on bare oxides and graphite were 18% off, which passes (rev-vdW-DF2 was 29% off, and misses). The 20 prefactors of desorption were 1.5 decades off, mostly too high, which only just passes, but is no better than guessing one value for all. The 16 free-energy barriers to a first reaction on metals were 26% off, mostly too low, which misses (rev-vdW-DF2 was 26% off, mostly too low, and misses). The 14 free-energy barriers to a layer's decomposition on metals were 51% off, mostly too high, which misses, and is no better than guessing one value for all (rev-vdW-DF2 was 50% off, and misses). The worst was four times too high, in a perfect layer that left its fragments no free site, and 3 more layers gave no value. The 10 chances that a precursor reacts at a collision were 4.2 decades off, too high in 8, which misses, and is no better than guessing one value for all (rev-vdW-DF2 was 4.0 decades off, too high in 8, and misses). About half of those references are our estimates from the dose that saturates a face, whereas the calculation is for its best site. The 12 chances that H₂ or CH₄ reacts at a collision with a metal were 1.6 decades off, too high in 12, which passes (rev-vdW-DF2 was 1.0 decades off, too high in 10, and passes). The 43 full layers' densities were 27% off, which misses. On metals the outcome was right for 42 of 43 molecules that react on heating, and 18 of 27 that leave whole, which misses. Another 5 of its slowest cases hadn't ended. No rate was checked for a precursor of Mo, Ru or Hf, on a native oxide, or for any precursor on a layer. On the cobalt oxide, rev-vdW-DF2 and optB88-vdW nearly close the slab's gap (to 0.1 and 0.2 eV, against 0.9 in r²SCAN+rVV10 and 2.6 in HSE06-D3(BJ)), so their values there deserve less trust. For two layers' loss by heat they put the products 0.4 to 1.1 eV (18 to 36%) below r²SCAN+rVV10's, where HSE06-D3(BJ) put them 0.3 eV above. The SiO₂ slab isn't in its lowest form. The values here count from the slab as it was prepared, unless they say otherwise.", "definitions": "Energies are electronic ones, in eV, with no zero-point term. A binding energy, a top and a reaction energy count from the surface and the molecule apart, and are negative where they lie lower. A reaction's top is its highest saddle, or what stands in for one, and its products may lie higher still. Its barrier is that top above the whole molecule's bound state, as it's given. No barrier was searched between that state and the gas or a path's start, so the desorption barrier is taken as the binding's size. A reaction's values are those of the site where its path was followed, and its product may lie lower at another. A table of the fastest reaction's rates takes each method's own fastest at each temperature. But on a layer each reaction's way in from the gas was followed too, and gives the top where it's the harder step. A layer's loss counts from the intact layer, with any co-reactant apart. It's that of one of the better-held molecules, so a weaker one may go sooner, and the last ones later. A method that has no value for it is given r²SCAN+rVV10's in the fates. Those and the uptakes are a freshly dosed layer's, before any co-reactant. A star marks what is bound to the surface, and ·H a molecule or ligand that has taken up a hydrogen.", "rates": {"about": "Rates are by transition-state theory, from each named method's energies on r²SCAN+rVV10's structures, with a value for each temperature. The spread is the range of the methods' logarithms. rev-vdW-DF2 and optB88-vdW are close kin, so their agreement shows little. Gases are ideal, with their translation, rigid rotation, symmetry number and spin. Calculated vibrations are r²SCAN+rVV10's harmonic ones, of the whole molecule and of the surface's light atoms that it engages. A small imaginary one counts as real, and any under 50 cm⁻¹ is raised to that. Vibrations from the clean face are r²SCAN+rVV10's harmonic ones for the same sort of state without the inhibitor, so they leave out any entropy that crowding takes. Estimated vibrations come from a rule of ours, which turns a gas's rigid motions into soft vibrations and is fitted to calculated ones, so their prefactors are only typical ones. On 919 calculated states, most of them outside that fit, it misses the free energy's thermal part by 12% on average (about 13-fold in a rate at 280 °C), and by far more with bulky ligands, so it's shifted to match a like calculated state where there is one. For a bulky precursor that is bonded or reacting on an insulator's layer, that shift instead comes from fits of ours to how tightly its structure is held, made on about 4,000 calculated states. With each face left out in turn, they miss those states' thermal part by 5% on average (about threefold in a rate at 250 °C). They're less sure in the most crowded states, and at a top that is no saddle. Every site is taken to cover 0.2 nm², to match the calculated one, to ignore its neighbours and to trap each molecule that strikes it while it's empty. Desorption follows from that by detailed balance. “At once” marks a constant over kT/h, about 10¹³ s⁻¹, where this theory fails and no spread is given. A reaction's rate is how fast an unreacted site is converted for good, if that were its only reaction. A product can fall back until its by-product leaves, or until a further step uses it up, which is assumed to take a second. Only the time that a site spends unreacted is counted, so a rate can exceed that step's. A layer's group that leaves as a molecule counts as lost only once it's in the gas. The rate includes the wait for a molecule, so it can't exceed the collisions, and methods that all reach that limit may still differ on the barrier. Tunnelling, other conformers and a weakly bound molecule's free gliding are left out, so the spread isn't the whole error. These are single steps on an ideal face, and not rates of growth.", "celsius": [150, 250, 350], "pressures_Pa": {"precursor": 10, "inhibitor": 100, "co-reactant": 100}}, "surfaces": {"oxidised Co": {"is": "wurtzite CoO(0001) with 5.7 bridging OH per nm² (a model of cobalt's native oxide)", "note": "A real native oxide is disordered, has the metal beneath it, and is closer to Co(OH)₂ and rock-salt CoO, whose Co has six bonds. Wurtzite stands in for those because a rock-salt slab had several orbital states within about 0.1 eV, between which repeated runs differed. No Hubbard U is applied to Co.", "slab's_band_edges_from_the_vacuum_eV": {"r²SCAN+rVV10": {"highest_filled": -4.19, "lowest_empty": -3.25}, "HSE06-D3(BJ)": {"highest_filled": -5.26, "lowest_empty": -2.65}}}, "SiO₂": {"is": "amorphous SiO₂ with 4.1 OH per nm²", "note": "This is one patch of 1.5 nm² of one glass, whose sites differ from each other and from other patches'. It has strained small rings, and hollows about 5 Å deep.", "its_form_here": "These are the values of another form of the surface, 0.02 eV below the prepared one in r²SCAN+rVV10, to which it relaxed once a molecule was taken off.", "slab's_band_edges_from_the_vacuum_eV": {"r²SCAN+rVV10": {"highest_filled": -7.92, "lowest_empty": -1.73}, "HSE06-D3(BJ)": {"highest_filled": -8.86, "lowest_empty": -1.55}}}}, "precursor_on_the_clean_surfaces": {"oxidised Co": {"cell": "1.40 nm², 120 atoms before the gas, 1×1 k-points and 540 eV", "whole_molecule": {"held_by": "no bond or hydrogen bond, going by distances", "shortest_distances_Å": {"its H to the face's Co": 2.53}, "bader_charge_of_the_bound_molecule_e": -0.04, "binding_energy_eV": {"r²SCAN+rVV10": -0.68, "rev-vdW-DF2": -0.44, "optB88-vdW": -0.66, "HSE06-D3(BJ)": -0.67, "spread": "0.24 eV (35%)"}, "vibrations": "calculated", "desorption": {"log10_prefactor_per_second_at_250_C": 17.1, "log10_rate_constant_per_second": {"r²SCAN+rVV10": [11.6, 12.4], "rev-vdW-DF2": ["at once", "at once", "at once"], "optB88-vdW": [10.5, 11.7, 12.6], "HSE06-D3(BJ)": [11.6, 12.5]}}}, "fastest_reaction_by_r²SCAN+rVV10_at_250_C": {"equation": "Ru(tmm)(CO)₃ → C₇H₅O₃Ru* + H*, by C–H scission, and then H₂O leaves to the gas, taking the face's OH with it", "sort": "scission of one of its C–H bonds", "lengths_at_its_top_Å": {"C–H, parting": 1.42, "H–O, forming": 1.23, "C–Co, forming": 2.12}, "desorption_barrier_of_the_by_product_eV": {"r²SCAN+rVV10": 1.34, "rev-vdW-DF2": 1.1, "optB88-vdW": 1.15, "HSE06-D3(BJ)": 1.38, "spread": "0.28 eV (21%)"}, "vibrations": "calculated and estimated", "log10_prefactor_per_second_at_250_C": 12.5}, "other_reactions": [{"equation": "O–H* + Ru(tmm)(CO)₃ → O–Ru(CO)₃(tmm·H)*"}, {"equation": "Ru(tmm)(CO)₃ → Ru(tmm)(CO)₂* + CO"}]}, "SiO₂": {"cell": "1.45 nm², 101 atoms before the gas, 1×1 k-points and 540 eV", "whole_molecule": {"held_by": "1 hydrogen bond between its O and the face's H", "shortest_distances_Å": {"its O to the face's H": 2.04}, "bader_charge_of_the_bound_molecule_e": 0.04, "binding_energy_eV": {"r²SCAN+rVV10": -0.86, "rev-vdW-DF2": -0.73, "optB88-vdW": -1.06, "HSE06-D3(BJ)": -0.93, "ωB97M-V": -0.89, "spread": "0.33 eV (38%)"}, "vibrations": "calculated", "desorption": {"log10_prefactor_per_second_at_250_C": 17.6, "log10_rate_constant_per_second": {"r²SCAN+rVV10": [8.8, 10.5, 11.6], "rev-vdW-DF2": [11.7, 12.7], "optB88-vdW": [6.3, 8.5, 9.9], "HSE06-D3(BJ)": [7.9, 9.8, 11.0], "ωB97M-V": [8.4, 10.2, 11.4]}}}, "fastest_reaction_by_r²SCAN+rVV10_at_250_C": {"equation": "O–H* + Ru(tmm)(CO)₃ → O–Ru(CO)₃(tmm·H)*", "doubts": ["Some of these results are doubtful; see the notes after them."], "sort": "addition of the face's O–H to its tmm ligand and its Ru", "lengths_at_its_top_Å": {"O–H, parting": 1.51, "H–C, forming": 1.3, "Ru–O, forming": 3.41}, "bader_charge_of_the_gas's_atoms_at_its_end_e": 0.73, "vibrations": "calculated", "log10_prefactor_per_second_at_250_C": 12.0, "notes_on_the_results": {"doubts": ["By r²SCAN+rVV10 at 250 °C its product mostly falls back, so its rate rests on the assumed further step, and would be higher if that is quicker.", "Its reaction energy is that of a lower form of the product, to which no way was calculated."]}}, "other_reactions": [{"equation": "Ru(tmm)(CO)₃ → Ru(tmm)(CO)₂* + CO", "doubts": ["Some of these results are doubtful; see the notes after them."], "notes_on_the_results": {"doubts": ["Its saddle is very loose, or another motion's."]}}]}}, "inhibitor_on_the_clean_surfaces": {"oxidised Co": {"cell": "1.40 nm², 120 atoms before the gas, 1×1 k-points and 540 eV", "doubts": ["Some of these results are doubtful; see the notes after them."], "whole_molecule": {"held_by": "1 bond between its N and the face's Co and 2 hydrogen bonds between its H and the face's O", "shortest_distances_Å": {"its N to the face's Co": 2.07, "its H to the face's O": 1.69}, "its_most_stretched_bond": "N–H, by 4%", "bader_charge_of_the_bound_molecule_e": 0.07, "binding_energy_eV": {"r²SCAN+rVV10": -1.47, "rev-vdW-DF2": -1.43, "optB88-vdW": -1.58, "HSE06-D3(BJ)": -1.49, "spread": "0.15 eV (10%)"}, "vibrations": "calculated", "desorption": {"log10_prefactor_per_second_at_250_C": 18.0, "log10_rate_constant_per_second": {"r²SCAN+rVV10": [1.6, 4.8, 6.9], "rev-vdW-DF2": [2.1, 5.2, 7.2], "optB88-vdW": [0.3, 3.7, 6.0], "HSE06-D3(BJ)": [1.4, 4.6, 6.7], "spread": [1.5, 1.2]}}}, "fastest_reaction_by_r²SCAN+rVV10_at_250_C": {"equation": "OH* + aniline → NHPh* + H₂O", "sort": "condensation of its N–H with the face's O–H group", "lengths_at_its_top_Å": {"N–H, parting": 1.44, "Co–N, forming": 2.0}, "desorption_barrier_of_the_by_product_eV": {"r²SCAN+rVV10": 0.88, "rev-vdW-DF2": 0.74, "optB88-vdW": 0.77, "HSE06-D3(BJ)": 0.95, "spread": "0.21 eV (24%)"}, "vibrations": "calculated", "log10_prefactor_per_second_at_250_C": 12.7}, "other_reactions": [{"equation": "aniline → NHPh* + H*, by N–H scission", "r²SCAN+rVV10": {"reaction_energy_eV": -0.96}, "notes_on_the_results": {"doubts": ["At 250 °C its product mostly falls back.", "A path with a saddle 0.27 eV lower was passed over, for its poorer product or its other stages."]}}], "notes_on_the_results": {"doubts": ["The face has rearranged under the bound molecule, in that 1 of its Co–O bonds parted. The binding includes that, and no barrier to it was searched for."]}}, "SiO₂": {"cell": "1.45 nm², 101 atoms before the gas, 1×1 k-points and 540 eV", "whole_molecule": {"held_by": "1 hydrogen bond between its N and the face's H", "shortest_distances_Å": {"its N to the face's H": 1.73}, "bader_charge_of_the_bound_molecule_e": 0.11, "binding_energy_eV": {"r²SCAN+rVV10": -1.13, "rev-vdW-DF2": -1.03, "optB88-vdW": -1.3, "HSE06-D3(BJ)": -1.16, "ωB97M-V": -1.17, "spread": "0.27 eV (24%)"}, "vibrations": "calculated", "desorption": {"log10_prefactor_per_second_at_250_C": 17.4, "log10_rate_constant_per_second": {"r²SCAN+rVV10": [5.1, 7.5, 9.0], "rev-vdW-DF2": [6.3, 8.5, 9.9], "optB88-vdW": [3.1, 5.8, 7.7], "HSE06-D3(BJ)": [4.7, 7.2, 8.8], "ωB97M-V": [4.7, 8.7]}}}, "fastest_reaction_by_r²SCAN+rVV10_at_250_C": {"equation": "OH* + aniline → NHPh* + H₂O", "doubts": ["Some of these results are doubtful; see the notes after them."], "sort": "condensation of its N–H with the face's O–H group", "lengths_at_its_top_Å": {"N–H, parting": 1.34, "O–H, parting": 1.34, "Si–N, forming": 1.85, "H–O, forming": 1.18}, "desorption_barrier_of_the_by_product_eV": {"r²SCAN+rVV10": 0.5, "rev-vdW-DF2": 0.38, "optB88-vdW": 0.46, "HSE06-D3(BJ)": 0.39, "ωB97M-V": 0.47, "spread": "0.12 eV (24%)"}, "vibrations": "calculated", "log10_prefactor_per_second_at_250_C": 11.8, "notes_on_the_results": {"doubts": ["An approximate top stands in for its transition state, so its rate is rough.", "Its top is a saddle that a separate search of ours found, and wasn't converged again here."]}}, "other_reactions": [{"equation": "aniline → NHPh* + H*, by N–H scission, opening one of the face's Si–O bonds", "r²SCAN+rVV10": {"reaction_energy_eV": -0.46}, "notes_on_the_results": {"doubts": ["At 250 °C its product mostly falls back."]}}]}}, "inhibitor_layers": {"oxidised Co": {"form": "a layer of C₆H₆N from aniline, held by N–Co bonds, in place of some of the face's OH (aniline + OH* → C₆H₆N* + H₂O)", "doubts": ["Some of these results are doubtful; see the notes after them."], "molecules_in_the_cell": 5, "molecules_per_nm2": 3.6, "height_Å": 4.3, "bonds_to_the_face": {"N–Co": {"for_each_molecule": 1.4, "mean_Å": 2.02}, "C–Co": {"for_each_molecule": 0.4, "mean_Å": 2.29}}, "share_of_the_face_hidden_from_above": 0.86, "widest_opening_from_above_Å": 2.7, "widest_opening_with_one_missing_Å": 2.8, "face's_protons_left_in_the_cell": {"O–H": 3}, "energy_of_adding_the_first_eV": {"r²SCAN+rVV10": -0.07, "rev-vdW-DF2": -0.12, "optB88-vdW": -0.2, "HSE06-D3(BJ)": -0.02, "spread": "0.18 eV"}, "loss_by_heat": {"equation": "C₆H₆N* + H* → aniline", "note": "In r²SCAN+rVV10 its top is crossed far faster than this, and the rate is set by the escape of what leaves.", "reaction_energy_with_the_by_product_adsorbed_eV": {"r²SCAN+rVV10": 0.59, "rev-vdW-DF2": 0.33, "optB88-vdW": 0.37, "HSE06-D3(BJ)": 0.74, "spread": "0.41 eV (69%)"}, "reaction_energy_with_the_by_product_in_the_gas_eV": {"r²SCAN+rVV10": 1.97, "rev-vdW-DF2": 1.27, "optB88-vdW": 1.61, "HSE06-D3(BJ)": 2.31, "spread": "1.04 eV (53%)"}, "vibrations": "calculated", "log10_rate_per_molecule_per_second": {"r²SCAN+rVV10": [-4.8, -0.4], "rev-vdW-DF2": [3.5, 6.0, 7.3], "optB88-vdW": [-0.5, 3.0, 5.4], "HSE06-D3(BJ)": [-8.9, -3.7, -0.3]}, "notes_on_the_results": {"doubts": ["A path with a saddle 0.17 eV lower was passed over, for its poorer product or its other stages."]}}, "loss_by_H₂": {"equation": "C₆H₆N* + H₂ → aniline + H*", "doubts": ["Some of these results are doubtful; see the notes after them."], "reaction_energy_with_the_by_product_in_the_gas_eV": {"r²SCAN+rVV10": 1.06, "rev-vdW-DF2": 0.55, "optB88-vdW": 0.85, "HSE06-D3(BJ)": 1.07, "spread": "0.52 eV (49%)"}, "vibrations": "calculated", "log10_rate_per_molecule_per_second": {"r²SCAN+rVV10": [-4.5, -2.0, -0.5], "rev-vdW-DF2": [-1.3, -0.3, 0.3], "optB88-vdW": [-2.2, -0.6, 0.1], "HSE06-D3(BJ)": [-4.6, -2.1, -0.5], "spread": [0.8]}, "notes_on_the_results": {"doubts": ["Bonds changed as its surface was relaxed, so that may differ from its description.", "This is of H₂'s binding. The face has rearranged under the bound molecule, in that 1 of its Co–C bonds parted. The binding includes that, and no barrier to it was searched for."]}}, "notes_on_the_results": {"doubts": ["The layer with a hole lies 0.4 eV above the best packing of as many molecules, and one of its face's atoms is 2.8 Å from its place on the clean face. So the hole may be more reactive than a site that was never filled."]}}, "SiO₂": {"form": "a layer of C₆H₆N from aniline, held by N–Si bonds, in place of some of the face's OH (aniline + OH* → C₆H₆N* + H₂O)", "molecules_in_the_cell": 5, "molecules_per_nm2": 3.4, "height_Å": 3.9, "bonds_to_the_face": {"N–Si": {"mean_Å": 1.7}}, "hydrogen_bonds": {"the face's O–H to its N": {"for_each_molecule": 0.2, "mean_Å": 1.78}, "its N–H to the face's O": {"for_each_molecule": 0.2, "mean_Å": 2.17}}, "share_of_the_face_hidden_from_above": 0.81, "widest_opening_with_one_missing_Å": 4.3, "energy_of_adding_the_first_eV": {"r²SCAN+rVV10": 0.11, "rev-vdW-DF2": 0.12, "optB88-vdW": -0.07, "HSE06-D3(BJ)": -0.05, "ωB97M-V": 0.0, "spread": "0.19 eV (173%)"}, "notes_on_the_results": {"doubts": ["By r²SCAN+rVV10 this form wouldn't be taken up in 100 s at 100 Pa and then stay for a second, between 100 and 300 °C, so the layer may not form.", "At 200 °C, with the inhibitor at 100 Pa and what it gives off at 0.1 Pa, this layer's free energy is about 0.4 eV a cell above that of a layer of 1 molecule, by r²SCAN+rVV10 and a lone molecule's thermal terms. So it would fill only with more of the inhibitor, or less of that gas."]}}}, "precursor_on_a_full_layer": {"oxidised Co": {"note": "These take the layer as given, though r²SCAN+rVV10 doesn't show it to stay at 350 °C.", "cell": "1.40 nm², with 175 atoms in the slab and its layer, 1×1 k-points and a cutoff of 540 eV", "whole_molecule": {"held_by": "hydrogen bonding of its O to the face's H", "shortest_distances_Å": {"its O to the face's H": 2.19}, "height_of_its_Ru_above_the_undisturbed_layer's_highest_heavy_atom_Å": 1.4, "bader_charge_of_the_bound_molecule_e": -0.03, "binding_energy_eV": {"r²SCAN+rVV10": -0.69, "rev-vdW-DF2": -0.56, "optB88-vdW": -0.82, "HSE06-D3(BJ)": -0.68, "spread": "0.26 eV (38%)"}, "vibrations": "estimated", "desorption": {"log10_prefactor_per_second_at_250_C": 17.6, "log10_rate_constant_per_second": {"r²SCAN+rVV10": [10.6, 12.0, 12.9], "rev-vdW-DF2": ["at once", "at once"], "optB88-vdW": [9.1, 10.8, 11.8], "HSE06-D3(BJ)": [10.7, 12.1, 12.9]}}}}, "SiO₂": "It wasn't calculated, since this layer isn't shown to stay at any of these temperatures, by any of the methods."}, "precursor_on_a_layer_with_one_molecule_missing": {"oxidised Co": {"note": "These take the layer as given, though r²SCAN+rVV10 doesn't show it to stay at 350 °C.", "cell": "1.40 nm², with 164 atoms in the slab and its layer, 1×1 k-points and a cutoff of 540 eV", "whole_molecule": {"held_by": "no bond or hydrogen bond, going by distances", "shortest_distances_Å": {"its O to the face's H": 2.41}, "height_of_its_Ru_above_the_undisturbed_layer's_highest_heavy_atom_Å": 1.2, "bader_charge_of_the_bound_molecule_e": -0.03, "binding_energy_eV": {"r²SCAN+rVV10": -0.69, "rev-vdW-DF2": -0.57, "optB88-vdW": -0.8, "HSE06-D3(BJ)": -0.75, "spread": "0.23 eV (33%)"}, "vibrations": "estimated", "desorption": {"log10_prefactor_per_second_at_250_C": 17.6, "log10_rate_constant_per_second": {"r²SCAN+rVV10": [10.7, 12.0, 12.9], "rev-vdW-DF2": [12.1, "at once", "at once"], "optB88-vdW": [9.3, 10.9, 12.0], "HSE06-D3(BJ)": [10.0, 11.5, 12.4], "spread": [2.8, null, null]}}}, "fastest_reaction_by_r²SCAN+rVV10_at_250_C": {"equation": "Ru(tmm)(CO)₃ → C₇H₅O₃Ru* + H*, by C–H scission, and then H₂O leaves to the gas", "doubts": ["Some of these results are doubtful; see the notes after them."], "sort": "scission of one of its C–H bonds", "lengths_at_its_top_Å": {"C–H, parting": 1.58, "H–O, forming": 1.13, "C–Co, forming": 2.1}, "reaction_energy_with_the_by_product_in_the_gas_eV": {"r²SCAN+rVV10": 1.07, "rev-vdW-DF2": 1.07, "optB88-vdW": 0.84, "HSE06-D3(BJ)": 0.97, "spread": "0.23 eV (21%)"}, "desorption_barrier_of_the_by_product_eV": {"r²SCAN+rVV10": 0.65, "rev-vdW-DF2": 0.51, "optB88-vdW": 0.55, "HSE06-D3(BJ)": 0.6, "spread": "0.14 eV (22%)"}, "vibrations": "calculated and from the clean face and estimated", "log10_prefactor_per_second_at_250_C": 11.9, "notes_on_the_results": {"doubts": ["Its saddle wasn't followed down to the reactants and the products.", "Other bonds changed too, or an inhibitor was pushed up, and the energies include that."]}}, "other_reactions": [{"equation": "O–H* + Ru(tmm)(CO)₃ → O–Ru(CO)₃(tmm·H)*", "doubts": ["Some of these results are doubtful; see the notes after them."], "notes_on_the_results": {"doubts": ["At 250 °C its product mostly falls back.", "Its saddle wasn't followed down to the reactants and the products.", "Other bonds changed too, or an inhibitor was pushed up, and the energies include that."]}}]}, "SiO₂": "It wasn't calculated, since this layer isn't shown to stay at any of these temperatures, by any of the methods."}, "comparison": {"about": "These are calculated steps on ideal slabs, and no forecast of whether or where a film grows, even where the methods agree. A rule that we built on such steps called 22 of 50 published cases of selective deposition rightly (44%), where always saying “no selectivity” gets 25. What follows comes from the same states as the rates above. The precursor's uptake is how often an empty site gains it for at least a second. Where the bound molecule stays that long, every collision is assumed to count, less any that a calculated saddle before that state turns back. Otherwise it's the collisions times the chance of its likeliest reaction that leaves its central atom there. It has a range where a product can fall back or carry that atom off, or where the whole molecule, if it ignored its neighbours, would fill most sites but leaves within a second, as the further step that uses that state up takes a second or no time. Where r²SCAN+rVV10 has a by-product leave within that second, its calculated exit is the further step, and gives no range. By our own criterion the inhibitor stays where a lone molecule takes the layer's form within 100 s at 100 Pa, and then can't return to the gas within a second. A form that loses an H to a metal, or an acidic one to a bare metallic nitride's N or a metal's adsorbed O (whose hop to the metal is assumed), stays instead unless it's over 0.2 eV uphill in free energy, with that H adsorbed or gone as H₂ at 0.1 Pa, and always where we lack the H's energy. The layer is then taken to be complete, unless heat removes one of its molecules, or takes one over the top of a scission on a metal (other than a β hydrogen's), within a second, which may only thin it, and the precursor then has no rate. Nor has it where a form that wouldn't last crosses such a top, or loses one of two fragments other than H, sooner than it returns to the gas. Otherwise, where no form stays the surface is taken to be clean, though a few molecules may still break there, and where only another form does, whose layer wasn't calculated, the precursor has no rate. A layer is full by our own cut-off on what a further molecule gains, and a missing molecule's site is as it was before the inhibitor came. Further bonds, cross-links and reactions of a molecule's leftover ligands are left out, and only a few sorts of loss were searched. A form that has given off a by-product is assumed not to return, though on a hydroxylated oxide it might, by taking a neighbouring OH's proton.", "the_inhibitor's_fate": {"oxidised Co": {"r²SCAN+rVV10": ["stays", "stays", "thins or decomposes"], "rev-vdW-DF2": ["thins or decomposes", "thins or decomposes", "thins or decomposes"], "optB88-vdW": ["stays", "thins or decomposes", "thins or decomposes"], "HSE06-D3(BJ)": ["stays", "stays", "stays"]}, "SiO₂": {"r²SCAN+rVV10": ["reacts too slowly to stay", "reacts too slowly to stay", "reacts too slowly to stay"], "rev-vdW-DF2": ["reacts too slowly to stay", "reacts too slowly to stay", "reacts too slowly to stay"], "optB88-vdW": ["reacts too slowly to stay", "reacts too slowly to stay", "reacts too slowly to stay"], "HSE06-D3(BJ)": ["reacts too slowly to stay", "reacts too slowly to stay", "reacts too slowly to stay"], "ωB97M-V": ["reacts too slowly to stay", "reacts too slowly to stay", "reacts too slowly to stay"]}}, "log10_of_the_precursor's_uptake_on_oxidised Co_over_that_on_SiO₂": {"without the inhibitor": {"r²SCAN+rVV10": ["-4.0 to -0.3", "-3.5 to 0.7", "-2.9 to 2.7"], "rev-vdW-DF2": ["-3.5 to -2.3", "-2.0 to -0.3", "-1.0 to 2.5"], "optB88-vdW": ["-6.5 to -3.0", "-4.4 to -0.6", "-3.0 to 1.7"], "HSE06-D3(BJ)": ["-7.6 to -2.9", "-5.3 to -0.7", "-3.7 to 1.7"], "spread": [4.1, 2.7]}}, "at_250_C": {"the inhibitor": "By r²SCAN+rVV10, on oxidised Co the inhibitor stays, and on SiO₂ it reacts too slowly to stay. On oxidised Co heat removes a better-held molecule of the layer in very roughly 10^0 s (C₆H₆N* + H* → aniline, +2.0 eV). What that leaves can differ from the calculated gap. On oxidised Co H₂ removes a better-held molecule of the layer in very roughly 10^2 s (C₆H₆N* + H₂ → aniline + H*, +1.1 eV). What that leaves can differ from the calculated gap. On SiO₂ the inhibitor would react in about 10^4.9 s, so a longer dose or a slightly lower barrier would leave some of it. On SiO₂ the inhibitor's own barrier is rough, as its top is no saddle. By rev-vdW-DF2 and optB88-vdW, on oxidised Co it thins or decomposes.", "without the inhibitor": "By r²SCAN+rVV10, on oxidised Co the precursor is taken up by reacting (Ru(tmm)(CO)₃ → C₇H₅O₃Ru* + H*, by C–H scission, and then H₂O leaves to the gas, taking the face's OH with it), at about 10^-7 s⁻¹, or at about 10^-3 s⁻¹ if the product of another path (O–H* + Ru(tmm)(CO)₃ → O–Ru(CO)₃(tmm·H)*), which can fall back, is used up at once. On oxidised Co part of that reaction's way has no calculated top, so the rate may be too high. On oxidised Co that reaction may have an easier way than the one that is given, so the rate may be too low. On SiO₂ the precursor is taken up by reacting (O–H* + Ru(tmm)(CO)₃ → O–Ru(CO)₃(tmm·H)*), at about 10^-4 s⁻¹. Its calculated uptake is left undecided between the two by all 4 methods."}}, "run_times": {"about": "Measured hours of all the calculations that this pair draws on, most of which other records share. A card is a GPU.", "programs": ["dft", "dft", "PET-MAD-S 1.6.0", "PET-OMat-S 1.0.0", "simple-dftd3 1.7"], "r²SCAN+rVV10": {"core_hours": 1917.03, "card_hours": 2.75}, "rev-vdW-DF2": {"core_hours": 103.88}, "optB88-vdW": {"core_hours": 111.45}, "HSE06-D3(BJ)": {"core_hours": 589.63, "card_hours": 0.66}, "ωB97M-V": {"core_hours": 11.46, "card_hours": 0.27}, "searches, and other runs": {"core_hours": 663.11, "card_hours": 0.48}}}